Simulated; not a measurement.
{"formula": "Fr2VSe3", "space_group": "Cmcm", "property": "relaxed structure and formation energy", "method": {"name": "r²SCAN+rVV10", "program": "dft", "known_error": "On compounds with a large volume per atom in our tests, it missed measured formation enthalpies by 0.06 eV per atom and volumes by 1.7% on average."}, "notes": ["DFT took every step of the relaxation. No distortion of lower symmetry was looked for, except any that an order of spins or orbitals brings, so the crystal may be unstable against one.", "The values with spin–orbit coupling rest on a further run, with no atom moved and the spins started along c. All the others leave it out.", "The hull is built from a list of measured and predicted phases of these elements, in the same method. Most of those were relaxed by a learned potential and then loosely by DFT, which in a few left the potential's cell as it was.", "A label such as Se1 counts that element's sites, in the structure's order.", "The formation energy is relative to bcc Fr (a calculated form, as the solid has never been made), bcc V and trigonal Se.", "Our list of phases has no other structure of this formula, so none was compared.", "Nearly all the compounds of Fr from which the hull is built are copies of like elements' compounds, so a missing competing phase is likelier than usual.", "Francium has no stable isotope, so this crystal is radioactive.", "Without a U, the gap in r²SCAN+rVV10 of a compound with moments on an open d shell can be several times too narrow.", "r²SCAN+rVV10 can choose the wrong magnetic order, or give one to a crystal that really has none."], "caution": "Some of these results are doubtful; see the notes after them.", "values": {"formation_energy_eV_per_atom": -1.23, "energy_above_hull_meV_per_atom": 20, "band_gap_eV": 0.9, "gap_is_direct": false, "least_direct_gap_eV": 0.96, "density_g_per_cm3": 5.83, "volume_Å3_per_atom": 34.85, "magnetic_order": "ferromagnetic", "kind_of_order_is_decided_in_this_method": false, "net_moment_μB_per_formula_unit": 1.0, "formation_energy_with_spin_orbit_eV_per_atom": -1.233, "band_gap_with_spin_orbit_eV": 0.9, "dimensions_of_bonding": 3, "is_polar": false, "nearest_neighbours_Å": {"V–Se": 2.3, "Fr–Se": 3.64}, "neighbours": {"Fr": "8 Se (7 at 3.64 to 3.96 and 1 at 4.69 Å), 5 Fr (1 at 4.04, 2 at 4.48 and 2 at 4.62 Å) and 4 V (1 at 4.48, 1 at 4.50 and 2 at 4.63 Å) [2 more Se at 5.13 Å]", "V": "5 Se (1 at 2.30 and 4 at 2.48 Å) [VSe₅ square pyramid]", "Se1": "1 V at 2.30 Å and 8 Fr (2 at 3.80, 4 at 3.96 and 2 at 4.69 Å)", "Se2": "2 V at 2.48 Å (99° apart) and 4 Fr (2 at 3.64 and 2 at 3.65 Å)"}, "shortest_distances_of_other_pairs_Å": {"V–V": 3.76}, "lowest_mixture_of_other_formulas": [{"formula": "Fr3VSe4", "space_group": "Pnma", "share_of_atoms": 0.889, "formation_energy_eV_per_atom": -1.274, "structure_is_by_analogy": true}, {"formula": "VSe", "space_group": "P6_3/mmc", "share_of_atoms": 0.111, "formation_energy_eV_per_atom": -1.064, "structure_is_from": "the Materials Project"}], "energy_above_that_mixture_meV_per_atom": 20}, "structure": {"cell": {"a": 12.9, "b": 9.521, "c": 6.811}, "sites": [["Fr", "8g", 0.1565, 0.1639, 0.25], ["V", "4c", 0, 0.5837, 0.25], ["Se", "4c", 0, 0.8256, 0.25], ["Se", "8e", 0.3749, 0, 0]], "relaxed_in": "r²SCAN+rVV10", "before_relaxation": {"source": "a guess, made by putting other elements into another crystal's structure, with its cell estimated from like compounds, by learned potentials and a fit to DFT's volumes", "space_group": "Cmcm", "cell": {"a": 13.145, "b": 9.647, "c": 6.935}, "sites": [["Fr", "8g", 0.1564, 0.1658, 0.25], ["V", "4c", 0, 0.5831, 0.25], ["Se", "4c", 0, 0.8243, 0.25], ["Se", "8e", 0.3747, 0, 0]]}}, "notes_on_the_results": {"notes": ["Another state ties with parallel spins, which are shown by convention.", "Through its 5 Se, V shares edges with 2 V. That count leaves out Fr.", "The relaxed crystal is itself among the listed phases, one built by analogy with a form of Cs₂VSe₃.", "The magnetic order is undecided, since the lowest states are too close to rank with confidence.", "The gap depends on the order: in r²SCAN+rVV10 and on the same k-points, another state, with opposed spins and no net moment, has a gap that is 0.06 eV wider.", "The band gap is indirect, from a point near k = (0.17, 0.04, 0.42) to the zone-boundary point k = (1, 0, 0). Both edges of the gap belong to the majority spin. The least direct gap within one spin lies at the zone-boundary point k = (1, 0, 0). Here k is in the reciprocal axes of the conventional cell."]}, "run_times": {"relaxation_and_ground_state": ["r²SCAN+rVV10 single point, 6 runs (12 atoms): from 44 s (36 k-points, light settings) to 3.3 min (24 k-points, spin-polarised) on 4 vCPUs (Intel Xeon), summing to 10 min.", "r²SCAN+rVV10 single point, 11 runs (spin-polarised): from 12 s (12 atoms, 4×4×4 k-mesh, light settings) to 4.5 min (48 atoms, 16 k-points, light settings) on 16 vCPUs, summing to 11 min.", "r²SCAN+rVV10 relaxation (12 atoms, 48 k-points, spin-polarised, 7 steps): 3.4 min on 16 vCPUs (Intel Xeon).", "r²SCAN+rVV10 single point with band energies, 3 runs (12 atoms, spin-polarised): from 31 s (96 k-points, bands at 71 k-points) to 56 s (96 k-points, bands at 23 k-points) on 16 vCPUs, summing to 2.0 min.", "r²SCAN+rVV10+SOC single point with band energies (12 atoms, 36 k-points, bands at 15 k-points): 2.6 min on 16 vCPUs (AMD EPYC).", "Together these used 5.8 vCPU-hours."]}}